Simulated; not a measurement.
{"formula": "Pb2MgWO6", "space_group": "Fm-3m", "property": "Seebeck coefficient against doping and temperature", "of": {"carriers": "electrons"}, "method": {"name": "Boltzmann equation at a constant relaxation time, on HSE06's bands with spin–orbit coupling, as our own script fitted them to its levels and r²SCAN's", "program": "The DFT code and BoltzTraP2 26.3.1", "known_error": "In our only tests with gaps over 1 eV in r²SCAN, on three oxides and TiCoSb, whose gaps reach 2.2 eV, it fell short of all 14 measured coefficients, typically by a third."}, "notes": ["BoltzTraP2 interpolated the bands from 82 k-points that symmetry leaves distinct, and misses further points near the edges by about 2 meV.", "Each mass is that of one parabolic band with as many electrons and the same conductivity or Seebeck coefficient.", "While one sign of carrier conducts, the coefficient depends on how the relaxation time changes with energy, and not on its length. The second set of values has scattering in proportion to the density of states, which in doped crystals missed measurements by more, nearly always falling short, and sometimes had the wrong sign.", "Doping only moves the Fermi level in the static crystal's bands, which is crude at 10²¹ per cm³. Phonon drag and polarons are left out, and whether the crystal can be so doped or so heated isn't calculated.", "The remaining notes are on the crystal's structure and ground state.", "A real form can lie above another if it is made at high pressure or temperature. DFT can also misrank two forms, as r²SCAN puts rutile above anatase, and hcp Co above bcc.", "The gap in r²SCAN is typically 20 to 30% too narrow, by our tests."], "structure": {"cell": {"a": 7.971}, "sites": [["Pb", "8c", 0.25, 0.25, 0.25], ["Mg", "4a", 0, 0, 0], ["W", "4b", 0.5, 0.5, 0.5], ["O", "24e", 0.2591, 0, 0]], "relaxed_in": "r²SCAN", "starting_structure": "a calculated one from the Materials Project"}, "values": {"net_doping_per_cm3": [1e+18, 1e+19, 1e+20, 1e+21], "seebeck_coefficient_microvolt_per_K": {"300 K": [-581, -385, -204, -81], "600 K": [-702, -504, -311, -148], "900 K": [-769, -571, -375, -194]}, "seebeck_coefficient_with_scattering_by_density_of_states_microvolt_per_K": {"300 K": [-483, -290, -126, -42], "600 K": [-611, -414, -225, -82], "900 K": [-682, -484, -290, -121]}, "conductivity_over_relaxation_time_1e18_per_ohm_m_s": {"300 K": [0.04, 0.39, 3.7, 29], "600 K": [0.032, 0.32, 3.2, 28], "900 K": [0.029, 0.29, 2.8, 26]}, "fermi_level_above_the_conduction_band_bottom_eV": {"300 K": [-0.1, -0.04, 0.02, 0.15], "600 K": [-0.28, -0.16, -0.04, 0.12], "900 K": [-0.48, -0.31, -0.12, 0.08]}, "conductivity_mass_in_electron_masses": {"300 K": [0.71, 0.72, 0.77, 0.96], "600 K": [0.87, 0.87, 0.89, 0.99], "900 K": [0.98, 0.99, 0.99, 1.1]}, "seebeck_mass_in_electron_masses": {"300 K": [2.0, 2.0, 2.1, 2.8], "600 K": [2.5, 2.5, 2.6, 3.0], "900 K": [2.8, 2.8, 2.8, 3.0]}, "highest_power_factor_over_relaxation_time_1e10_W_per_m_K2_s": {"300 K": 20, "600 K": 62, "900 K": 99}, "doping_at_that_power_factor_per_cm3": {"300 K": 1e+21, "600 K": 1e+21, "900 K": 1e+21}, "seebeck_coefficient_at_that_power_factor_microvolt_per_K": {"300 K": -81, "600 K": -148, "900 K": -194}, "with_a_coefficient_of_at_least_100_microvolt_per_K": {"highest_power_factor_over_relaxation_time_1e10_W_per_m_K2_s": {"300 K": 19}, "doping_at_that_power_factor_per_cm3": {"300 K": 6e+20}, "seebeck_coefficient_at_that_power_factor_microvolt_per_K": {"300 K": -101}}, "gap_of_these_bands_eV": 3.42}, "ground_state": {"method": "r²SCAN", "program": "dft", "energy_above_hull_meV_per_atom": 16, "magnetic_order": "none"}, "notes_on_the_results": {"notes": ["The bands are r²SCAN's, corrected by a fit to HSE06's own levels at 72 k-points. Near the edges the fit misses a point that is left out of it by about 14 meV, on average.", "The bands have a gap of 3.42 eV, against a gap of 2.72 eV in r²SCAN with spin–orbit coupling.", "Within 0.3 eV of their bottom, the conduction bands have minima at X (3 valleys), at Γ (one valley, shared by 2 bands, 0.01 eV higher), at Γ (one valley, 0.09 eV higher) and at L (4 valleys, 0.25 eV higher). Valleys with a barrier of under 15 meV between them count as one.", "The highest power factor is sought among the dopings of 10¹⁷ to 10²¹ per cm³ that give the coefficient the carriers' own sign, and leave the Fermi level within 0.5 eV of the gap. At 300, 600 and 900 K it is still rising at one of those limits. At 300 K its coefficient is under 100 μV/K in size, so the carriers' own conduction of heat would leave a poor thermoelectric.", "The remaining notes are on the crystal's structure and ground state.", "The crystal lies 16 meV per atom above another structure of this formula, a measured one (COD 1001662) in space group Pnma."]}, "run_times": {"this_property": ["r²SCAN+SOC single point with band energies, 4 runs (10 atoms, 4×4×4 k-mesh): from 7 s (bands at 4 k-points) to 18 s (bands at 20 k-points) on 4 vCPUs (Intel Xeon), summing to 49 s.", "r²SCAN+SOC single point with band energies (10 atoms, 4×4×4 k-mesh, bands at 68 k-points): 12 s on 16 vCPUs (Intel Xeon).", "Gaussian-process model of a hybrid's correction to the bands, 4 runs: 1 to 2 s each on 4 vCPUs (Intel Xeon), summing to 5 s.", "HSE06+SOC single point with band energies, 3 runs (10 atoms, 3×3×3 k-mesh, light settings): from 31 s to 65 s (both of those: bands at 20 k-points) on 16 vCPUs (Intel Xeon), summing to 2.4 min.", "BoltzTraP2, band interpolation and Boltzmann transport (10 atoms, 8 bands, 82 irreducible k-points): 5 s on 4 vCPUs (Intel Xeon).", "BoltzTraP2, band interpolation and search for valleys (10 atoms, 8 bands, 82 irreducible k-points): 3 s on 4 vCPUs (Intel Xeon).", "Together these used 45 vCPU-minutes."]}}